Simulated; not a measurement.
{"step": "Ru(Me-amd)2(CO)2* → Ru(Me-amd)2(CO)* + CO*", "covered_by": "O*, 10 in the cell, or 5.9 a nm²", "abbreviations": {"Me-amd": "N,N'-dimethylacetamidinate, C4H9N2"}, "face": "Ru(10-15)", "about": "Part of a network of reactions for the thermal atomic layer deposition of Ru on itself. The slab was cut from the crystal at rev-vdW-DF2's lattice (a = 2.711, c = 4.276 Å), and is 7.2 Å thick, with its lowest 50% of atoms held. It has narrow (0001) terraces, between steps of both close-packed sorts. In rev-vdW-DF2's tests of this slab with Cl, CO and an adatom, a finer k-mesh than the energies' moved an energy of adsorption by up to 0.01 eV (0.6%), a wider cell (where the site was the same) by 0.01 eV (0.6%), and more held layers by 0.13 eV (7.0%), where the percentages are of those energies' mean size.", "method": "Plane-wave PAW DFT in our DFT code. rev-vdW-DF2 made the structures and vibrations, from starts that learned potentials proposed, and r²SCAN+rVV10, optB88-vdW and RPBE are single points on those structures. optB88-vdW is close kin to rev-vdW-DF2, so their agreement shows little. RPBE has no dispersion, so it binds large fragments too weakly, to the slab and to each other. A star marks what is adsorbed. Energies are electronic, with no zero-point energy unless they say so. PET-MAD ran with D3 dispersion. The slab is Ru100, with its lowest 50 atoms held, in a cell of 1.69 nm² by 25 Å, with a dipole correction. Its k-mesh is 2×2 shifted for structures and 2×2 shifted for energies, which are extrapolated from a Gaussian smearing of 0.2 eV. Each energy had a search for lower electronic states. rev-vdW-DF2's also tested for a magnet, and the other methods have spin only where it found one. In a bond or a structure the slab's atoms are marked (s) and the layer's (l), and z is from the slab's highest atom under the layer alone. Atoms count as bonded within 1.22 times the sum of their covalent radii plus 0.1 Å, and hollows of different stacking aren't told apart. Wavenumbers are with the slab held still, so by the reduced mass the stretch of a bond to one of its atoms is too low, by up to about half where that atom is much the lighter. The layer is held still too, so the stretch of a heavy atom's bond to one of its light atoms can be several times too low. The layer's copies are spectators, and whatever the equation names is added to them. Every structure has that same count, which stay whole on the slab but are arranged anew, and its energy is taken against the layer alone, as its own search arranged it, which needn't be the lowest way. What is added can squeeze the spectators into the rest of a small cell, which can cost more than on a wide face at this coverage. Only a metal atom that is added, bare or in a complex, may bond to spectators, and not if one of its ligands is their like. Any other bond to one counts as another species, and so as another step. Whether such a layer would form, or last at a process's temperature, isn't tested here. Each reactant and product is at its lowest found, in a cell of its own with the whole layer. But Ru(Me-amd)2(CO)2* was sought by landing the free molecule, so a lower form may lie behind a barrier. A path may pass through such a form, and the values still count from the given one.", "the_layer_alone_in_rev-vdW-DF2": {"copies_by_their_bonds": {"O to 3 Ru": 8, "O to 2 Ru": 2}}, "search": "The learned potential PET-MAD began 18 scans and 40 guesses with the bonds half made, tried tops in 160 further arrangements of the spectators, and refined the lowest. DFT tried 4 of its lowest paths, and a lower one may exist. Moves between sites, of the spectators too, are taken to be faster than the step.", "known_errors": ["Against 15 barriers of small molecules on Ru, Rh, Ir and NiAl, derived from measurements (three are those of functionals that match molecular beams, one of them RPBE), the mean absolute error was 0.41 eV (46% of the mean size) in rev-vdW-DF2, 0.50 (55%) in r²SCAN+rVV10, 0.35 (39%) in optB88-vdW and 0.16 (18%) in RPBE. On average rev-vdW-DF2 put the 7 from the gas 0.56 eV (77%) too low, the 5 splittings on the surface 0.29 eV (31%) too low and the 3 recombinations 0.28 eV (22%) too high. In rev-vdW-DF2, 29 differences between them of over 0.2 eV (0.87 on average) were 58% off, and 86% had the right sign. So rev-vdW-DF2 missed our pass mark (0.2 eV and 25%, with differences under 50% off and 85% right in sign). RPBE met it. Trends between faces are barely tested. No measured case had a halogen, a precursor or a large ligand, or was on Mo or a silicide.", "In all 26 whole reactions that were checked against tabulated enthalpies (of metal halides, carbonyls and RuO₄), all four methods put the way from the gaseous precursor to the film too far uphill, by a mean 1.6 to 1.9 eV a molecule (47% to 57% of the mean size). Their spread doesn't show this error, and how it's shared among the steps is unknown.", "That check is of clean faces. Among spectators only two values were checked, water's binding among O on Ru and CO's barrier to burning among O on Rh (with 0.44 of a layer, against the measured 0.5), and the mean absolute error was 0.18 eV (20% of the mean size) in rev-vdW-DF2, 0.33 (37%) in r²SCAN+rVV10, 0.18 (21%) in optB88-vdW and 0.27 (30%) in RPBE. These are too few for a pass.", "A lower arrangement may exist. A fragment that is no step's reactant has seldom had such a start.", "Of 161 random states and tops on covered faces, a search twice as long from another seed found one lower by over 0.1 eV for 29 (18%), by 1.12 eV at most, and only a higher one for 25. It found one for 1 of the 2 that had none.", "In 14 random cases with no spin in the narrower cells, VASP's r²SCAN+rVV10 gave the saddles' heights over their two ends within 0.008 eV of this program's on average (1.0% of their mean size), and 0.04 eV at worst."], "outcome": "On the lowest proposed path DFT couldn't converge this step's saddle, so the barrier is only an estimate, which may be too high or too low. The top is no stationary point: DFT relaxed it with its reacting coordinates held where PET-MAD's path was highest, and with springs on any other bond within the adsorbate that was about to part. ", "top_above_the_reactants_eV": {"clean": {"rev-vdW-DF2": 0.45, "r²SCAN+rVV10": 0.54, "optB88-vdW": 0.48, "RPBE": 0.49}}, "top_above_the_free_molecule_eV": {"clean": {"rev-vdW-DF2": -5.22, "r²SCAN+rVV10": -5.89, "optB88-vdW": -5.06, "RPBE": -1.39}}, "entrance": "PET-MAD pressed the molecule through the layer onto the slab and lifted it off in several ways, and DFT relaxed only the highest point of the lowest one or two, with the height of its centre held and springs that keep its bonds from stretching far, which can raise it. A point whose layer then moved by over 0.8 Å is passed over, so the easiest way in may be lower. It lay 2.1 Å from the slab, and at -0.88 eV against the free molecule in rev-vdW-DF2. So no clear barrier over the gas was seen, but the potential may hide one further in.", "in_rev-vdW-DF2": {"apart": {"Ru(Me-amd)2(CO)2*": "Ru to 2 Ru; N to 1 Ru (×4); C to 1 Ru (×2)"}, "at_the_top": {"bonds_to_the_slab_Å": {"Ru1–Ru(s)": [2.7, 2.91, 2.99], "N6–Ru(s)": [2.05], "C7–Ru(s)": [2.24], "N12–Ru(s)": [2.06], "N21–Ru(s)": [2.17], "N27–Ru(s)": [2.06], "C32–Ru(s)": [1.96, 2.33, 2.42]}, "own_bonds_Å": {"Ru1–N6": 2.12, "C2–N6": 1.47, "N6–C7": 1.4, "C7–C8": 1.5, "Ru1–N12": 2.13, "C7–N12": 1.43, "N12–C13": 1.47, "Ru1–N21": 2.35, "C17–N21": 1.47, "N21–C22": 1.4, "C22–C23": 1.5, "C22–N27": 1.31, "N27–C28": 1.47, "C32–O33": 1.18, "Ru1–C34": 1.83, "C34–O35": 1.17}, "bader_charge_e": -0.41, "bader_charges_e": {"Ru1": 0.75, "C2": 0.31, "N6": -0.99, "C7": 0.6, "C8": 0.03, "N12": -0.97, "C13": 0.33, "C17": 0.3, "N21": -1.0, "C22": 0.95, "C23": 0.02, "N27": -1.11, "C28": 0.32, "C32": 0.69, "O33": -1.09, "C34": 0.89, "O35": -1.12}, "work_function_eV": {"the_layer_alone": 5.87, "with_it": 4.63}, "wavenumbers_cm-1": "138i 56 62 78 81 87 95 110 120 137 155 169 170 173 199 211 217 229 233 236 242 260 277 278 291 297 298 335 349 365 372 378 391 403 446 466 480 510 518 520 532 535 547 602 626 731 798 883 942 997 1004 1009 1011 1064 1074 1080 1087 1096 1099 1100 1109 1122 1132 1218 1250 1303 1350 1356 1372 1378 1387 1396 1397 1401 1411 1418 1425 1428 1430 1435 1443 1449 1454 1459 1529 1756 1896 2906 2928 2930 2934 2952 2958 2965 3001 3004 3005 3011 3019 3025 3028 3056 3061 3075 3092", "to_the_nearest_spectators_Å": ["H9–O(l) 2.24", "H18–O(l) 2.55", "H20–O(l) 2.57"]}}, "notes": ["Ru(Me-amd)2(CO)2* is bound differently on the clean face (Ru to 2 Ru; N to 1 Ru (×3); C to 1 Ru (×3); N to 2 Ru; O to 1 Ru), so the two faces' values are of unlike states.", "In RPBE the reactant lies above the free molecule at this structure, so barriers and rates from that state mean little there."], "doubts": ["Some of these results are doubtful; see the notes after them."], "notes_on_the_results": {"doubts": ["In rev-vdW-DF2 1 of 4 starts of Ru(Me-amd)2(CO)2* on the clean face didn't stay as they were. The lowest of those became Ru(Me-amd)(CO)2* + Me-amd*, 0.19 eV below the given state, which may be short-lived."]}, "run_times": ["a search for a fragment's layers with the learned potential PET-MAD (140 atoms): 4,876 s on 16 vCPUs (AMD EPYC).", "anneals by molecular dynamics, and relaxations with a learned potential, and not DFT (110 atoms): 48 s on one shared H100.", "relaxations with a learned potential, and not DFT (110 atoms): 1 s on one shared H100.", "rev-vdW-DF2 relaxation of a slab in our DFT code, 5 runs (110 atoms): 116 to 188 s each on 16 vCPUs (AMD EPYC).", "rev-vdW-DF2 single point on a slab in our DFT code, with a search for lower electronic states, 4 runs (110 to 145 atoms): 81 to 1,042 s each on 16 vCPUs (AMD EPYC).", "a search for a fragment's poses with the learned potential PET-MAD (135 atoms): 2,408 s on 16 vCPUs (AMD EPYC).", "a search for a step's saddles with the learned potential PET-MAD, 2 runs (135 to 145 atoms): 3,659 to 5,785 s each on 16 vCPUs (Intel Xeon).", "a search for a fragment's poses among spectators with the learned potential PET-MAD (145 atoms): 2,497 s on 16 vCPUs (AMD EPYC).", "rev-vdW-DF2 search for a saddle and its ends in our DFT code, with the learned potential PET-MAD choosing the steps (145 atoms): 9,585 s on 16 vCPUs (AMD EPYC).", "r²SCAN+rVV10 single point on a slab in our DFT code, with a search for lower electronic states, 2 runs (110 to 145 atoms): 335 to 408 s each on 16 vCPUs (AMD EPYC).", "optB88-vdW single point on a slab in our DFT code, with a search for lower electronic states, 2 runs (110 to 145 atoms): 88 to 96 s each on 16 vCPUs (AMD EPYC).", "RPBE single point on a slab in our DFT code, with a search for lower electronic states, 2 runs (110 to 145 atoms): 61 to 74 s each on 16 vCPUs (AMD EPYC).", "rev-vdW-DF2 force constants of an adsorbate by finite differences in our DFT code, 6 runs (145 atoms): 1,645 to 3,901 s each on 16 vCPUs (AMD EPYC, Intel Xeon)."]}